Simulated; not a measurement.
{"formula": "Eu3V2O8", "space_group": "C2", "property": "magnetic ordering temperature, exchange couplings and magnons", "method": {"name": "r²SCAN+U (U = 5.4 eV on Eu) linear response, with a classical Monte Carlo", "program": "The DFT code and UppASD 6.0.2", "known_error": "It gave 0.5 to 2.9 times the measured one, and came within a quarter for none."}, "notes": ["The spins are turned slightly, with all the electrons free to relax, and the energy is mapped on E = −Σ J e·e over pairs of unit vectors, so a positive J favours parallel spins.", "The Curie–Weiss temperature is much rougher than an ordering temperature, and can have the wrong sign where couplings compete.", "A coupling's neighbours are the number of such pairs that an atom of its first site has, on average.", "With the same couplings, quantum spins S would have mean-field and Curie–Weiss temperatures (S + 1)/S times as large as these classical ones.", "The model leaves out the spins' dipolar energy, which matters where they order at a few kelvin.", "With a U the couplings and magnons may still be too strong. Classical spins order too low, which can hide that in the temperature.", "An element's sites are numbered as they come in the structure.", "The remaining notes are on the crystal's structure and ground state.", "r²SCAN can make the volume of a compound of divalent Eu 5% too small.", "r²SCAN puts europium's filled 4f states too high, so the real gap may be much wider than r²SCAN's.", "r²SCAN can choose the wrong magnetic order, or give one to a crystal that really has none."], "caution": "The crystal's structure or ground state is in some doubt; see the notes after the results.", "structure": {"cell": {"a": 9.759, "b": 5.519, "c": 7.316, "beta": 115.99}, "sites": [["Eu", "2a", 0, 0, 0], ["Eu", "4c", 0.1991, 0.9446, 0.602], ["V", "4c", 0.0956, 0.4497, 0.784], ["O", "4c", 0.0355, 0.2196, 0.3212], ["O", "4c", -0.0039, 0.7255, 0.2926], ["O", "4c", 0.1706, 0.3988, 0.0404], ["O", "4c", 0.2369, 0.4237, 0.702]], "relaxed_in": "r²SCAN", "starting_structure": "a calculated one from the Open Quantum Materials Database"}, "values": {"curie_temperature_K": 16, "mean_field_temperature_K": 29, "curie_weiss_temperature_K": 21, "model_keeps_the_order": true, "magnon_bandwidth_meV": 4.2, "spin_wave_stiffness_meV_Å2": 3.0, "exchange_stiffness_pJ_per_m": 0.14, "mean_spins_with_what_they_induce_μB": {"Eu1": 7.0, "Eu2": 7.0}, "chief_couplings": [{"pair": "Eu2–Eu2", "distance_Å": 3.48, "neighbours": 2, "J_meV": 2.47}, {"pair": "Eu2–Eu2", "distance_Å": 3.5, "neighbours": 1, "J_meV": 2.14}, {"pair": "Eu1–Eu2", "distance_Å": 3.95, "neighbours": 2, "J_meV": -0.1}, {"pair": "Eu1–Eu2", "distance_Å": 3.97, "neighbours": 2, "J_meV": -0.11}, {"pair": "Eu1–Eu2", "distance_Å": 4.16, "neighbours": 2, "J_meV": 0.11}, {"pair": "Eu1–Eu2", "distance_Å": 4.36, "neighbours": 2, "J_meV": 0.06}]}, "ground_state": {"method": "r²SCAN", "program": "dft", "energy_above_hull_meV_per_atom": 22, "magnetic_order": "ferromagnetic"}, "notes_on_the_results": {"notes": ["Europium's couplings are weak, so they can be sensitive to the PAW data, to the U, and to the orbitals on which that acts, which here are orthogonalised pseudo-atomic ones.", "In this calculation it is an insulator.", "All of one atom's couplings add up to: Eu1 +0.54, Eu2 +7.70 meV. The model fades them out between 7 and 14 Å, and each sum is of the faded ones, though the chief couplings are given whole.", "In the model this order is stable against every small turn, so no spiral, canting or other order lies lower.", "The magnons are from linear spin-wave theory without anisotropy. Their stiffness is the geometric mean of three principal values that run from 1.2 to 4.9 meV Å².", "The response is on a k-mesh of 108 points, with a smearing of 0.05 eV.", "The remaining notes are on the crystal's structure and ground state.", "The crystal's relaxation moved far from the starting structure."]}, "run_times": {"this_property": ["r²SCAN+U single point (13 atoms, 100 k-points, spin-polarised, light settings): 46 s on 4 vCPUs (Intel Xeon).", "r²SCAN+U single point with exchange couplings (13 atoms, 108 k-points, spin-polarised): 7.7 min on 16 vCPUs (Intel Xeon).", "UppASD, classical Heisenberg Monte Carlo temperature scan with the model's ground state and spin waves (3 spins and 289 couplings per cell, supercells of some thousands of spins): 1.8 min on 2 vCPUs (AMD EPYC).", "Together these used 2.2 vCPU-hours."]}}